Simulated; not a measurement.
{"material": "Al(001) on Al-ended AlB₂(10−14) (aluminium diboride structure)", "family": "metal films on borides", "design": {"metal": "Al(001)", "substrate": "AlB2(10-14):Al"}, "interface": "Al(001) on Al-ended AlB₂(10−14) (aluminium diboride structure)", "metal_structure": "fcc", "model": "A clean film on a clean face, at 0 K. It is strained to a common cell with at least six of its atoms to a layer, and never to a smaller one or a multiple of that, even where the two lattices match, so it usually meets the face at many different sites. The work of adhesion is the work to part them, or twice the metal's surface energy if that is less. The contact angle follows from it by the Young–Dupré equation.", "method": "r²SCAN+rVV10 with PAW at 450 eV, in the DFT code. The learned potential PET-MAD searched for the face's reconstruction and the film's placing, and DFT relaxed the lowest that it found, with the ceramic's lower half held and the film's outer layers rigid. There is no dipole correction. Each material's crystal and surface energy, and an insulator's band edges, were calculated once beforehand, and aren't among this design's timed runs.", "check_against_measurements": {"summary": "The work of adhesion was compared with published wetting, mostly read at second hand (Samsonov 1973, Passerone 2006 and 2007, and others). Nearly all is of liquid drops, whose works were divided by 0.78, the median ratio of the liquids' measured tensions to the calculated surface energies. On 18 pairs, changes were 1.21 J/m² off, against 1.36 for predicting none. All 18 were calculated to wet fully, though 13 were measured at over 90°, perhaps on oxidised faces. Each value is then twice the metal's surface energy, whatever the substrate. With one disputed pair, Cu on TiB₂, the method is no better than predicting no change. The height is unchecked. Those pairs are all on TiB₂, ZrB₂ and HfB₂, so the other borides are unchecked, as are films of Sb, Bi and compounds.", "properties": {"work of adhesion": {"bar": "missed, with an error in a change of 1.21 J/m² where at most 0.45 was allowed, and 55% of signs right where 80% were needed", "least_change_taken_as_resolved": "1.3 J/m²"}}}, "warnings": ["This face's ending names its highest atoms, or an ionic crystal's highest cation, which needn't make up its whole outer plane."], "work_of_adhesion_J_per_m2": 1.97, "work_to_part_J_per_m2": 1.97, "work_to_part_before_sides_relax_J_per_m2": 2.42, "work_to_part_by_PET_MAD_J_per_m2": 1.89, "given_back_as_sides_relax_J_per_m2": {"film": 0.27, "ceramic": 0.18}, "contact_angle_degrees": 50, "metal_surface_energy_J_per_m2": 1.2, "ceramic_surface_energy_mean_of_both_faces_J_per_m2": 1.82, "first_layer_above_highest_ceramic_atom_angstrom": 1.63, "first_layer_to_nearest_ceramic_atom": {"Al–B": {"least_angstrom": 2.17, "mean_angstrom": 2.99, "film_atoms": 12, "film_atoms_near_the_least": 6, "near_means_within_angstrom": 0.35}, "Al–Al": {"least_angstrom": 2.48, "mean_angstrom": 2.91, "film_atoms": 12, "film_atoms_near_the_least": 7, "near_means_within_angstrom": 0.35}}, "in_the_top_angstrom_of_a_cell_of_the_bare_face": "2 Al and 2 B", "area_angstrom2": 97.6, "film_principal_strains": [0.0398, -0.0168], "angle_as_laid_between_film_shortest_in_plane_bond_and_face_shortest_repeat_degrees": 18.3, "k_mesh": [3, 3, 1], "crystals": ["AlB₂ is indexed in P6/mmm, with a = 2.994 Å, c = 3.259 Å, as DFT relaxed it. It started from the Materials Project's entry mp-944, which PET-MAD relaxed first."], "structure_relaxed_by_PET_MAD": {"cell_angstrom": [[-4.333, 7.866, 0.0], [-8.077, -7.866, 0.0], [0.0, 0.0, 26.734]], "elements": ["B", "B", "B", "B", "B", "B", "Al", "Al", "Al", "B", "B", "B", "B", "B", "B", "Al", "Al", "Al", "B", "B", "B", "B", "B", "B", "Al", "Al", "Al", "B", "B", "B", "B", "B", "B", "Al", "Al", "Al", "B", "B", "B", "B", "B", "B", "Al", "Al", "Al", "B", "B", "B", "B", "B", "B", "Al", "Al", "Al", "B", "B", "B", "B", "B", "B", "Al", "Al", "Al", "B", "B", "B", "B", "B", "B", "Al", "Al", "Al", "B", "B", "B", "B", "B", "B", "Al", "Al", "Al", "B", "B", "B", "B", "B", "B", "Al", "Al", "Al", "B", "B", "B", "B", "B", "B", "Al", "Al", "Al", "Al", "Al", "Al", "Al", "Al", "Al", "Al", "Al", "Al", "Al", "Al", "Al", "Al", "Al", "Al", "Al", "Al", "Al", "Al", "Al", "Al", "Al", "Al", "Al", "Al", "Al", "Al", "Al", "Al", "Al", "Al", "Al", "Al", "Al", "Al", "Al", "Al", "Al", "Al", "Al", "Al", "Al", "Al", "Al", "Al", "Al", "Al", "Al"], "positions_angstrom": [[-1.858, -1.02, 5.5], [-3.302, 1.602, 5.5], [-4.746, 4.224, 5.5], [-1.92, 0.654, 5.593], [-3.365, 3.276, 5.593], [-4.809, 5.898, 5.593], [-5.26, -2.896, 5.824], [-6.704, -0.274, 5.824], [-8.148, 2.348, 5.824], [-9.939, -3.764, 6.111], [-11.383, -1.142, 6.111], [-8.495, -6.386, 6.111], [-8.533, -4.698, 6.35], [-9.977, -2.076, 6.35], [-11.421, 0.546, 6.35], [-3.795, -0.379, 6.282], [-5.239, 2.244, 6.282], [-6.684, 4.866, 6.282], [-7.052, -3.884, 6.819], [-8.496, -1.261, 6.819], [-9.94, 1.361, 6.819], [-7.072, -2.186, 7.11], [-8.516, 0.436, 7.11], [-5.627, -4.808, 7.11], [-0.805, -0.442, 7.319], [-2.249, 2.18, 7.319], [-3.693, 4.802, 7.319], [-5.606, -1.379, 7.637], [-7.05, 1.243, 7.637], [-4.161, -4.002, 7.637], [-4.169, -2.297, 7.9], [-5.614, 0.325, 7.9], [-7.058, 2.947, 7.9], [-8.89, -3.187, 8.029], [-10.334, -0.565, 8.029], [-7.446, -5.809, 8.029], [-2.721, -1.499, 8.394], [-4.166, 1.123, 8.394], [-5.61, 3.745, 8.394], [-2.738, 0.2, 8.673], [-4.182, 2.823, 8.673], [-5.626, 5.445, 8.673], [-6.044, -3.329, 8.899], [-7.489, -0.707, 8.899], [-8.933, 1.915, 8.899], [-1.284, 1.002, 9.158], [-2.728, 3.624, 9.158], [-4.172, 6.246, 9.158], [-9.361, -5.156, 9.417], [-10.805, -2.534, 9.417], [-12.249, 0.088, 9.417], [-4.612, -0.834, 9.666], [-6.059, 1.792, 9.665], [-7.504, 4.413, 9.678], [-7.931, -4.368, 9.971], [-9.372, -1.743, 9.974], [-10.814, 0.883, 9.962], [-7.928, -2.661, 10.204], [-9.368, -0.029, 10.185], [-6.481, -5.278, 10.203], [-1.725, -0.948, 10.424], [-3.157, 1.672, 10.417], [-4.609, 4.293, 10.415], [-6.495, -1.877, 10.731], [-7.94, 0.755, 10.731], [-5.055, -4.493, 10.748], [-5.066, -2.799, 11.036], [-6.513, -0.179, 11.01], [-7.958, 2.458, 11.023], [-9.812, -3.678, 11.272], [-11.258, -1.053, 11.232], [-8.368, -6.296, 11.271], [-3.605, -1.999, 11.476], [-5.047, 0.614, 11.457], [-6.494, 3.248, 11.487], [-3.596, -0.295, 11.7], [-5.045, 2.319, 11.695], [-6.486, 4.962, 11.712], [-6.968, -3.807, 12.121], [-8.433, -1.19, 12.157], [-9.83, 1.409, 12.138], [-2.146, 0.517, 12.175], [-3.579, 3.125, 12.15], [-5.032, 5.766, 12.173], [-0.712, -0.396, 12.473], [-2.155, 2.222, 12.455], [-3.614, 4.84, 12.452], [-5.466, -1.279, 12.83], [-6.908, 1.303, 12.77], [-8.258, 4.003, 12.921], [-8.841, -4.836, 13.102], [-10.296, -2.228, 13.091], [-11.702, 0.414, 13.018], [-8.839, -3.11, 13.272], [-10.284, -0.508, 13.242], [-7.349, -5.733, 13.266], [-2.435, -1.445, 13.503], [-3.902, 1.126, 13.45], [-5.27, 3.734, 13.421], [-10.302, 3.366, 14.638], [-8.005, 2.225, 15.067], [-10.484, 8.128, 15.145], [-12.682, 2.14, 15.213], [-10.198, 0.449, 15.191], [-11.692, 5.673, 14.67], [-14.687, 0.308, 15.492], [-12.113, -1.48, 14.415], [-14.429, 4.346, 15.061], [-8.684, 6.052, 15.265], [-14.489, -3.41, 15.502], [-16.649, 2.46, 15.571], [-10.62, 6.236, 17.22], [-8.537, 4.214, 17.216], [-6.333, 2.322, 17.285], [-12.527, 4.268, 17.093], [-10.514, 2.295, 17.222], [-8.297, 0.349, 17.17], [-14.574, 2.361, 17.31], [-12.392, 0.2, 17.083], [-10.272, -1.629, 17.098], [-16.692, 0.324, 17.296], [-14.547, -1.576, 17.367], [-12.367, -3.426, 17.277], [-10.515, 4.293, 19.239], [-8.398, 2.327, 19.239], [-10.613, 8.227, 19.239], [-12.535, 2.327, 19.239], [-10.417, 0.36, 19.239], [-12.633, 6.26, 19.239], [-14.554, 0.36, 19.239], [-12.436, -1.606, 19.239], [-14.652, 4.293, 19.239], [-8.496, 6.26, 19.239], [-14.456, -3.573, 19.239], [-16.671, 2.327, 19.239], [-10.564, 6.26, 21.234], [-8.447, 4.294, 21.234], [-6.33, 2.327, 21.234], [-12.584, 4.294, 21.234], [-10.466, 2.327, 21.234], [-8.349, 0.36, 21.234], [-14.603, 2.327, 21.234], [-12.486, 0.36, 21.234], [-10.368, -1.606, 21.234], [-16.622, 0.36, 21.234], [-14.505, -1.606, 21.234], [-12.388, -3.573, 21.234]]}, "structure_relaxed_by_DFT": {"cell_angstrom": [[-4.333, 7.866, 0.0], [-8.077, -7.866, 0.0], [0.0, 0.0, 26.734]], "elements": ["B", "B", "B", "B", "B", "B", "Al", "Al", "Al", "B", "B", "B", "B", "B", "B", "Al", "Al", "Al", "B", "B", "B", "B", "B", "B", "Al", "Al", "Al", "B", "B", "B", "B", "B", "B", "Al", "Al", "Al", "B", "B", "B", "B", "B", "B", "Al", "Al", "Al", "B", "B", "B", "B", "B", "B", "Al", "Al", "Al", "B", "B", "B", "B", "B", "B", "Al", "Al", "Al", "B", "B", "B", "B", "B", "B", "Al", "Al", "Al", "B", "B", "B", "B", "B", "B", "Al", "Al", "Al", "B", "B", "B", "B", "B", "B", "Al", "Al", "Al", "B", "B", "B", "B", "B", "B", "Al", "Al", "Al", "Al", "Al", "Al", "Al", "Al", "Al", "Al", "Al", "Al", "Al", "Al", "Al", "Al", "Al", "Al", "Al", "Al", "Al", "Al", "Al", "Al", "Al", "Al", "Al", "Al", "Al", "Al", "Al", "Al", "Al", "Al", "Al", "Al", "Al", "Al", "Al", "Al", "Al", "Al", "Al", "Al", "Al", "Al", "Al", "Al", "Al", "Al", "Al"], "positions_angstrom": [[-1.858, -1.02, 5.5], [-3.302, 1.602, 5.5], [-4.746, 4.224, 5.5], [-1.92, 0.654, 5.593], [-3.365, 3.276, 5.593], [-4.809, 5.898, 5.593], [-5.26, -2.896, 5.824], [-6.704, -0.274, 5.824], [-8.148, 2.348, 5.824], [-9.939, -3.764, 6.111], [-11.383, -1.142, 6.111], [-8.495, -6.386, 6.111], [-8.533, -4.698, 6.35], [-9.977, -2.076, 6.35], [-11.421, 0.546, 6.35], [-3.795, -0.379, 6.282], [-5.239, 2.244, 6.282], [-6.684, 4.866, 6.282], [-7.052, -3.884, 6.819], [-8.496, -1.261, 6.819], [-9.94, 1.361, 6.819], [-7.072, -2.186, 7.11], [-8.516, 0.436, 7.11], [-5.627, -4.808, 7.11], [-0.805, -0.442, 7.319], [-2.249, 2.18, 7.319], [-3.693, 4.802, 7.319], [-5.606, -1.379, 7.637], [-7.05, 1.243, 7.637], [-4.161, -4.002, 7.637], [-4.169, -2.297, 7.9], [-5.614, 0.325, 7.9], [-7.058, 2.947, 7.9], [-8.89, -3.187, 8.029], [-10.334, -0.565, 8.029], [-7.446, -5.809, 8.029], [-2.721, -1.499, 8.394], [-4.166, 1.123, 8.394], [-5.61, 3.745, 8.394], [-2.738, 0.2, 8.673], [-4.182, 2.823, 8.673], [-5.626, 5.445, 8.673], [-6.044, -3.329, 8.899], [-7.489, -0.707, 8.899], [-8.933, 1.915, 8.899], [-1.284, 1.002, 9.158], [-2.728, 3.624, 9.158], [-4.172, 6.246, 9.158], [-9.361, -5.156, 9.417], [-10.805, -2.534, 9.417], [-12.249, 0.088, 9.417], [-4.593, -0.831, 9.659], [-6.037, 1.799, 9.65], [-7.488, 4.42, 9.669], [-7.922, -4.365, 9.963], [-9.367, -1.741, 9.962], [-10.809, 0.883, 9.962], [-7.928, -2.657, 10.232], [-9.364, -0.032, 10.215], [-6.477, -5.278, 10.224], [-1.701, -0.94, 10.409], [-3.129, 1.677, 10.408], [-4.584, 4.3, 10.393], [-6.493, -1.876, 10.761], [-7.928, 0.756, 10.731], [-5.046, -4.492, 10.762], [-5.046, -2.791, 11.016], [-6.49, -0.168, 10.99], [-7.944, 2.461, 11.026], [-9.797, -3.679, 11.265], [-11.238, -1.044, 11.229], [-8.36, -6.296, 11.266], [-3.596, -2.002, 11.487], [-5.034, 0.616, 11.461], [-6.479, 3.248, 11.473], [-3.575, -0.298, 11.692], [-5.023, 2.326, 11.685], [-6.465, 4.964, 11.711], [-6.937, -3.79, 12.131], [-8.384, -1.158, 12.187], [-9.772, 1.439, 12.186], [-2.127, 0.51, 12.204], [-3.558, 3.131, 12.168], [-5.005, 5.765, 12.171], [-0.684, -0.388, 12.48], [-2.138, 2.221, 12.45], [-3.581, 4.843, 12.422], [-5.478, -1.289, 12.851], [-6.886, 1.301, 12.774], [-8.236, 4.014, 12.939], [-8.816, -4.825, 13.087], [-10.275, -2.208, 13.076], [-11.68, 0.435, 13.027], [-8.818, -3.096, 13.278], [-10.25, -0.49, 13.242], [-7.319, -5.715, 13.259], [-2.439, -1.43, 13.472], [-3.922, 1.123, 13.43], [-5.277, 3.79, 13.388], [-10.246, 3.393, 14.627], [-7.975, 2.25, 15.071], [-10.485, 8.117, 15.147], [-12.627, 2.168, 15.204], [-10.135, 0.471, 15.184], [-11.718, 5.642, 14.731], [-14.663, 0.324, 15.464], [-12.094, -1.461, 14.474], [-14.438, 4.335, 15.033], [-8.658, 6.101, 15.277], [-14.47, -3.378, 15.492], [-16.662, 2.481, 15.542], [-10.587, 6.231, 17.2], [-8.524, 4.218, 17.192], [-6.33, 2.33, 17.26], [-12.541, 4.287, 17.105], [-10.506, 2.297, 17.205], [-8.27, 0.33, 17.142], [-14.578, 2.382, 17.253], [-12.398, 0.217, 17.071], [-10.273, -1.608, 17.074], [-16.675, 0.344, 17.276], [-14.553, -1.567, 17.343], [-12.365, -3.425, 17.24], [-10.526, 4.294, 19.183], [-8.408, 2.328, 19.183], [-10.624, 8.228, 19.183], [-12.545, 2.328, 19.183], [-10.428, 0.361, 19.183], [-12.643, 6.261, 19.183], [-14.564, 0.361, 19.183], [-12.447, -1.605, 19.183], [-14.662, 4.294, 19.183], [-8.506, 6.261, 19.183], [-14.466, -3.572, 19.183], [-16.682, 2.328, 19.183], [-10.575, 6.261, 21.178], [-8.458, 4.295, 21.178], [-6.34, 2.328, 21.178], [-12.594, 4.295, 21.178], [-10.477, 2.328, 21.178], [-8.359, 0.361, 21.178], [-14.613, 2.328, 21.178], [-12.496, 0.361, 21.178], [-10.379, -1.605, 21.178], [-16.632, 0.361, 21.178], [-14.515, -1.605, 21.178], [-12.398, -3.572, 21.178]]}, "run_times": ["search of a film's placings with PET-MAD (147 atoms): 122 s on 16 vCPUs (AMD EPYC).", "r²SCAN+rVV10 relaxation of a slab, 5 runs (48 to 147 atoms): 32 to 562 s each on 16 vCPUs (AMD EPYC, Intel Xeon)."]}